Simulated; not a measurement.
{"formula": "HfP2Se6", "space_group": "R3", "property": "refractive index and optical absorption", "method": {"name": "r²SCAN+rVV10 by independent particles, moved to HSE06's gap, without excitons, local fields, phonons or spin–orbit coupling", "program": "dft", "known_error": "In our tests on 54 crystals with direct gaps over 1.2 eV, it missed the refractive index measured below the gap by 3% on average, while Abbe numbers were about a quarter too high, and absorption near the edge was often only half the measured."}, "notes": ["Local fields would lower the index and the absorption most for light polarised perpendicular to its layers. In our tests on four layered semiconductors, that index less the one within the layers was 0.2 to 0.6 too high, so a large birefringence may be half the real one, and a small one many times too small or of the wrong sign.", "The onsets share the error of HSE06's gap. In our tests on 150 semiconductors to which it gave 1 to 4 eV, HSE06 missed the measured gap by 0.3 eV on average, and was up to about 1 eV too narrow in ionic ones.", "Coordinates of k are in the reciprocal axes of the conventional cell.", "The remaining notes are on the crystal's structure and ground state.", "The gap in r²SCAN+rVV10 is typically 20 to 30% too narrow, by our tests."], "caution": "Some of these results are doubtful; see the notes after them.", "values": {"refractive_index_at_long_wavelengths": 2.75, "electronic_permittivity": 7.57, "refractive_index_at_589_nm": 3.11, "refractive_index_at_589_nm_by_polarisation": {"across c": 3.26, "along c": 2.78}, "birefringence_at_long_wavelengths": 0.352, "birefringence_at_589_nm": 0.473, "abbe_number": null, "onset_of_direct_absorption_at_1_per_μm_eV": 2.45, "onset_above_band_gap_eV": 0.04, "onset_of_direct_absorption_at_10_per_μm_eV": 2.82, "direct_absorption_at_589_nm_per_μm": 0, "efficiency_of_an_ideal_solar_cell_0.5_μm_thick_by_direct_absorption_percent": 13.0}, "structure": {"cell": {"a": 6.446, "c": 20.14}, "sites": [["Hf", "3a", 0, 0, 0], ["P", "3a", 0, 0, 0.2774], ["P", "3a", 0, 0, 0.3871], ["Se", "9b", 0.0059, 0.3609, 0.7517], ["Se", "9b", 0.0091, 0.6427, 0.5801]], "relaxed_in": "r²SCAN+rVV10", "starting_structure": "a calculated one from the Open Quantum Materials Database"}, "ground_state": {"method": "r²SCAN+rVV10", "program": "dft", "energy_above_hull_meV_per_atom": 0, "magnetic_order": "none"}, "notes_on_the_results": {"notes": ["Every transition is moved up by 0.50 eV, which makes the least direct gap 2.45 eV, as in HSE06. The band gap in HSE06 is 2.41 eV, and without phonons nothing is absorbed between the two.", "The transition across r²SCAN+rVV10's least direct gap, at a point near k = (0.62, −0.33, 0.07), is weak: its Kane energy 2|p|²/m is 0.17 eV, as a mean over polarisations (0.07 across c and 0.35 along c). The first transition at that point whose mean Kane energy is 1 eV or more lies 0.55 eV higher.", "The polarisations' onsets lie close together: their spread, from where one reaches 1 per μm to where all do, is 0.01 eV.", "Up to 9 eV, the mean ε₂, smoothed, has peaks of 11 at 3.6 eV, 9.1 at 4.7 eV and 6.7 at 8.5 eV.", "The mean index rises by 0.4096 from 656 to 486 nm, for an Abbe number of 5.1, which doesn't count, since the crystal absorbs at or near those wavelengths.", "Sunlight (AM1.5G) offers 7.4 mA/cm² above the band gap of 2.41 eV, of which a film 500 nm thick on a mirror, with no reflection at its front, absorbs 6.7. With only the radiative loss of a perfect absorber with that gap, a film's efficiency would be 13.0%.", "Spin–orbit coupling, which is left out, narrows the least direct gap by 0.06 eV, and may move the onsets by as much."]}, "run_times": {"this_property": ["HSE06 single point with band energies (9 atoms, 50 k-points, bands at 5 k-points): 45 s on 16 vCPUs (AMD EPYC).", "r²SCAN+rVV10 single point with independent-particle optics, 2 runs (9 atoms, 81 k-points): 43 s (1 k-point for the optics, 22 empty bands) and 5.9 min (49 empty bands) on 4 vCPUs (AMD EPYC).", "Together these used 38 vCPU-minutes."]}}